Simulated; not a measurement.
{"material": "amorphous Al₂O₃", "defect": "C in place of O", "method": "These results are calculated by density functional theory, in the hybrid HSE06 unless a key names another functional. The film is modelled by 6 periodic cells, with no surface, which were chosen from 8 for a low energy and a wide gap. First the learned potential PET-MAD-S 1.6 quenched them from the melt at about 60 K/ps, with springs to keep hot anions from pairing. r²SCAN then aged each by keeping whichever of over 100 local disturbances lowered it, and r²SCAN+rVV10 relaxed it to zero stress. Plain r²SCAN then relaxed its atoms once more. Each site is a random O atom of a cell. The film only relaxes about the defect, and isn't melted or annealed with it, so an impurity that was there during growth may be bonded otherwise. Our plane-wave PAW DFT code relaxed each charge at fixed volume and spin, first in r²SCAN (500 eV) from distorted starts and from the neighbouring charges' structures, and then in HSE06 (450 eV) from the best of those, at the k-point (¼, ¼, ¼), with Γ too for the band edges. Spin–orbit coupling and zero-point motion are left out. Charged cells have Kumagai and Oba's correction, and vertical levels that of Gake et al., both in our own code, with the film's dielectric constants from perturbation theory in r²SCAN, at Γ in one to three of its cells.", "known_error": "In our tests, mostly on vacancies, H and main-group guests in oxides and nitrides, a site's thermodynamic level in HSE06 moved by 0.05 eV in VASP at the same structures (root mean square), by 0.2 in a cell four times as large, and by 0.2 with 60% more starts, which moved a mean of six sites by 0.1. Most hardly moved, and a few by 1 eV or more. Those starts moved HSE06's vertical levels by 0.4 eV, and formation energies in both HSE06 and r²SCAN by 0.2, apart from two sites in Si₃N₄. Where we compared them, HSE06's gaps of such cells lay from about 1.5 eV under measured ones (SiO₂ and AlN) to about 1 over (Nb₂O₅), so whether a level near an edge is in a real film's gap isn't settled.", "check_against_measurements": "In HSE06, eleven vertical levels in amorphous oxides were 0.9 eV from measured absorption, photoemission and detrapping energies (root mean square), which misses our bar of 0.6, though an absorption also has the attraction that these leave out. The error in a change was 1.2 eV, against 2.1 for predicting none. HSE06's thermodynamic levels in two silicate glasses failed against redox potentials in melts: under 80% of pairs were in order, and changes were worse than predicting none. A melt compensates each charge and these cells don't, and the errors follow the defect's charge, by about 1 eV for each unit.", "definitions": "A level is the Fermi level at which two relaxed charges are equal in energy, whatever barrier lies between them. A vertical level keeps the atoms of its first charge, and has no attraction between electron and hole. Each method's edges are its own highest filled and lowest empty levels of the same cell with nothing added. They can be tail states, and they and the film's own traps can lie on the miscoordinated atoms that a fast quench leaves. U is the level at which a charge gains an electron less that at which it loses one. It is given only at sites where every carrier is on or beside the defect, so its mean needn't be the difference of the mean levels. A carrier counts as spread if under about half of it lies in a sphere of 15 atoms' volume. So small a cell can't hold a shallow, hydrogen-like state. A state with no unpaired electron is spin-restricted. Each method has its own state of each charge, which is the lowest that it found, except that one with a spread carrier has to be 0.7 eV lower to count, and one with a carrier trapped elsewhere 0.5 eV. Charges that weren't tried can be lower, as the film itself can trap further carriers. A bond is any contact within 0.45 Å of the covalent radii's sum that no third atom bridges at over 80°. Formation energies have the Fermi level at the method's own valence edge, and exchange atoms with graphite and O₂ molecules. They leave out what the glass itself gained, where undoing the defect shows a gain. An atom's spin or share is that in its Voronoi cell.", "charges_tried": ["+2", "+1", "0", "−1", "−2"], "site": "5 of 6", "place_angstrom": [5.49, 1.46, 5.67], "bonds_of_the_O_that_was_there_in_r2scan": "Al at 1.76, Al at 1.77, Al at 1.78 Å", "the_host_cells_atoms_by_number_of_bonds_in_r2scan": {"Al": {"4": 24, "5": 18, "6": 2}, "O": {"2": 4, "3": 58, "4": 4}}, "structure_before_relaxing_made_from_the_r2scan_host": {"lattice_angstrom": [[10.76, 0.053, -0.124], [0.053, 10.451, 0.085], [-0.123, 0.085, 10.452]], "positions_angstrom": {"Al1": [5.57, 2.21, 2.63], "Al2": [6.56, 7.58, 10.44], "Al3": [8.26, 2.24, 7.97], "Al4": [1.29, 0.27, 4.81], "Al5": [3.82, 8.8, 1.04], "Al6": [1.55, 2.89, 6.32], "Al7": [9.18, 9.46, 0.87], "Al8": [4.74, 8.93, 8.48], "Al9": [1.46, 7.59, 5.53], "Al10": [5.71, 5.03, 8.74], "Al11": [4.79, 2.95, 6.31], "Al12": [0.52, 2.79, 3.82], "Al13": [7.01, 4.79, 1.19], "Al14": [9.42, 7.19, 7.05], "Al15": [5.37, 8.27, 4.06], "Al16": [2.75, 3.85, 2.06], "Al17": [10.48, 10.25, 8.64], "Al18": [10.44, 5.08, 5.86], "Al19": [2.83, 6.94, 2.74], "Al20": [4.54, 10.47, 5.92], "Al21": [7.46, 10.22, 8.78], "Al22": [10.41, 4.63, 1.31], "Al23": [8.62, 9.51, 6.16], "Al24": [3.4, 6.16, 10.21], "Al25": [3.14, 4.82, 4.74], "Al26": [3.12, 3.59, 9.37], "Al27": [5.78, 2.25, 10.0], "Al28": [2.93, 1.21, 8.31], "Al29": [8.92, 5.18, 9.27], "Al30": [6.13, 7.31, 6.44], "Al31": [8.54, 0.95, 3.16], "Al32": [6.01, 5.14, 3.85], "Al33": [3.06, 6.56, 7.48], "Al34": [6.32, 10.14, 1.97], "Al35": [1.05, 0.19, 1.58], "Al36": [1.97, 8.87, 8.66], "Al37": [7.49, 4.44, 6.65], "Al38": [0.41, 7.01, 9.93], "Al39": [7.26, 1.35, 5.45], "Al40": [3.32, 0.72, 3.01], "Al41": [8.61, 3.69, 3.66], "Al42": [7.81, 7.52, 2.64], "Al43": [0.09, 2.44, 9.64], "Al44": [0.0, 8.19, 3.4], "O45": [1.37, 1.04, 3.14], "O46": [6.76, 8.82, 3.2], "O47": [6.01, 1.39, 1.1], "O48": [0.59, 1.65, 5.54], "O49": [2.71, 6.13, 5.79], "O50": [1.42, 7.17, 3.69], "O51": [3.29, 5.27, 3.04], "O52": [8.05, 2.66, 6.27], "O53": [7.42, 4.56, 4.71], "O54": [8.45, 0.11, 4.7], "O55": [7.04, 1.45, 9.08], "O56": [8.14, 3.91, 8.41], "O57": [0.55, 8.76, 9.71], "O58": [2.18, 8.19, 7.05], "O59": [5.66, 6.67, 4.78], "O60": [8.12, 8.06, 0.96], "O61": [2.06, 6.72, 9.09], "O62": [5.58, 8.93, 0.88], "O63": [3.78, 5.03, 8.49], "O64": [10.69, 9.37, 1.88], "O65": [9.83, 6.63, 8.74], "O66": [9.94, 9.14, 7.24], "O67": [5.09, 0.41, 3.1], "O68": [5.96, 3.98, 10.24], "O69": [1.73, 2.61, 9.02], "O70": [7.2, 2.04, 3.66], "O71": [0.63, 9.15, 4.82], "O72": [3.06, 0.19, 4.79], "O73": [4.6, 7.49, 7.51], "O74": [3.69, 2.42, 2.53], "O75": [8.96, 9.92, 9.63], "O76": [0.31, 1.04, 0.32], "O77": [3.44, 9.02, 9.66], "O78": [9.87, 1.58, 8.32], "O79": [6.56, 5.89, 7.41], "O80": [1.49, 0.12, 8.21], "O81": [6.68, 6.2, 2.35], "O82": [2.82, 10.17, 1.64], "O83": [3.09, 4.43, 0.42], "O84": [3.17, 2.38, 6.88], "O85": [5.46, 9.03, 5.64], "O86": [3.96, 8.22, 3.06], "O87": [7.87, 7.94, 6.38], "O88": [8.11, 0.08, 1.75], "O89": [8.69, 4.37, 1.95], "O90": [10.12, 4.03, 10.1], "O91": [0.2, 6.18, 1.0], "O92": [7.58, 5.92, 10.23], "O93": [5.14, 6.53, 10.01], "O94": [4.21, 10.43, 7.67], "O95": [2.98, 7.2, 1.03], "O96": [8.94, 5.47, 6.64], "O97": [10.19, 4.22, 4.36], "O98": [4.72, 4.14, 5.0], "O99": [0.75, 4.2, 7.04], "O100": [7.59, 0.22, 7.0], "O101": [0.03, 6.78, 6.06], "O102": [9.26, 7.51, 3.5], "O103": [5.93, 3.94, 2.46], "O104": [5.82, 3.59, 7.51], "O105": [4.11, 2.1, 9.4], "O106": [0.99, 3.67, 2.22], "O107": [6.44, 8.82, 8.99], "O108": [2.01, 3.51, 4.68], "O109": [9.7, 2.19, 3.15], "C110": [5.49, 1.46, 5.67]}}, "gap_in_hse06_ev": 5.31, "gap_in_r2scan_ev": 4.22, "levels": [{"charges": "+2/+1", "above_valence_edge_in_hse06_ev": 2.55, "below_conduction_edge_in_hse06_ev": 2.76, "above_valence_edge_in_r2scan_ev": 1.59}, {"charges": "+1/0", "above_valence_edge_in_hse06_ev": 2.71, "below_conduction_edge_in_hse06_ev": 2.6, "above_valence_edge_in_r2scan_ev": 1.9}, {"charges": "0/−1", "above_valence_edge_in_hse06_ev": 3.3, "below_conduction_edge_in_hse06_ev": 2.01, "above_valence_edge_in_r2scan_ev": 2.25}, {"charges": "−1/−2", "above_valence_edge_in_hse06_ev": 3.36, "below_conduction_edge_in_hse06_ev": 1.95, "above_valence_edge_in_r2scan_ev": 2.56}], "vertical_levels": [{"from_charge": "+2", "to_charge": "+1", "above_valence_edge_in_hse06_ev": 4.19, "below_conduction_edge_in_hse06_ev": 1.12}, {"from_charge": "+1", "to_charge": "+2", "above_valence_edge_in_hse06_ev": 0.82, "below_conduction_edge_in_hse06_ev": 4.5}, {"from_charge": "+1", "to_charge": "0", "above_valence_edge_in_hse06_ev": 5.49, "below_conduction_edge_in_hse06_ev": -0.18, "notes_on_hse06": ["Here it lies within the conduction band."]}, {"from_charge": "0", "to_charge": "+1", "above_valence_edge_in_hse06_ev": 0.34, "below_conduction_edge_in_hse06_ev": 4.97}, {"from_charge": "−1", "to_charge": "0", "above_valence_edge_in_hse06_ev": 1.19, "below_conduction_edge_in_hse06_ev": 4.13}, {"from_charge": "−1", "to_charge": "−2", "above_valence_edge_in_hse06_ev": 5.7, "below_conduction_edge_in_hse06_ev": -0.39, "notes_on_hse06": ["Here it lies within the conduction band."]}, {"from_charge": "−2", "to_charge": "−1", "above_valence_edge_in_hse06_ev": 1.56, "below_conduction_edge_in_hse06_ev": 3.75}], "u_by_charge_in_hse06_ev": {"+1": 0.16, "0": 0.59, "−1": 0.06}, "states_in_hse06": [{"charge": "+2", "unpaired_electrons": 0, "carriers": "on or beside the defect", "lowest_of_the_charges_tried_at_fermi_levels": "below 2.55 eV", "formation_energy_in_r2scan_ev": 5.46, "correction_included_in_hse06_ev": 0.74, "bonds_of_the_added_C": "O at 1.29, Al at 1.94, Al at 1.97 Å", "new_bonds_between_anions": ["O104–C110 at 1.29 Å"], "other_minima": [{"uncorrected_energy_over_this_in_hse06_ev": 0.61, "unpaired_electrons": 0}, {"uncorrected_energy_over_this_in_hse06_ev": 0.67, "unpaired_electrons": 2}], "unpaired_electrons_tried_in_either_method": [0, 2], "starts": {"HSE06": 3, "r²SCAN": 18}, "largest_force_ev_per_angstrom": 0.034, "relaxed_positions_of_atoms_that_moved_over_0.15_angstrom": {"Al2": [6.28, 7.95, 10.43], "Al5": [3.72, 9.04, 0.65], "Al6": [1.43, 2.89, 6.19], "Al7": [9.06, 9.34, 0.95], "Al8": [4.78, 9.04, 7.91], "Al10": [6.4, 5.14, 9.12], "Al11": [4.3, 3.72, 6.68], "Al14": [9.58, 7.27, 7.19], "Al15": [5.24, 8.36, 4.39], "Al17": [10.54, 10.3, 8.85], "Al19": [2.78, 7.08, 2.79], "Al20": [4.42, 10.82, 5.83], "Al24": [3.54, 6.31, 10.36], "Al25": [3.0, 4.91, 4.59], "Al29": [9.1, 5.08, 8.96], "Al30": [6.28, 7.01, 6.57], "Al34": [6.2, 10.2, 2.12], "Al36": [2.01, 9.02, 8.48], "Al37": [7.66, 4.31, 6.55], "Al38": [0.62, 6.99, 9.93], "Al39": [7.58, 1.36, 5.45], "Al42": [7.59, 7.6, 2.71], "O46": [6.51, 8.85, 3.29], "O48": [0.48, 1.67, 5.38], "O50": [1.26, 7.08, 3.64], "O51": [3.22, 5.36, 2.92], "O52": [8.38, 2.67, 6.29], "O56": [7.88, 3.82, 8.43], "O57": [0.76, 8.75, 9.7], "O59": [5.85, 6.76, 4.88], "O60": [7.87, 8.04, 0.96], "O61": [2.27, 6.56, 9.12], "O62": [5.44, 9.09, 0.91], "O63": [3.78, 4.76, 8.03], "O65": [10.05, 6.61, 8.77], "O67": [5.03, 0.58, 3.28], "O68": [6.03, 3.95, 10.38], "O69": [1.81, 2.64, 9.18], "O72": [2.95, 0.38, 4.74], "O73": [4.73, 7.34, 7.44], "O76": [0.33, 0.84, 0.15], "O77": [3.56, 8.98, 9.35], "O79": [6.4, 5.41, 7.33], "O83": [3.26, 4.54, 0.36], "O84": [3.02, 2.48, 6.83], "O85": [5.33, 9.29, 5.91], "O86": [3.69, 8.19, 3.7], "O87": [7.9, 7.88, 6.61], "O88": [8.01, -0.01, 1.82], "O91": [0.38, 6.15, 0.98], "O92": [7.76, 5.77, 10.06], "O94": [4.07, 10.63, 7.57], "O95": [3.14, 7.42, 1.1], "O96": [9.01, 5.41, 6.95], "O98": [4.6, 4.38, 5.07], "O100": [7.79, 0.27, 7.08], "O102": [9.09, 7.68, 3.48], "O103": [6.01, 3.94, 2.59], "O104": [5.8, 2.79, 6.74], "O105": [4.22, 2.24, 9.27], "O107": [6.32, 8.94, 8.9], "C110": [5.76, 1.74, 6.0]}}, {"charge": "+1", "unpaired_electrons": 1, "carriers": "on or beside the defect", "lowest_of_the_charges_tried_at_fermi_levels": "above 2.55 eV and below 2.71 eV", "formation_energy_in_r2scan_ev": 7.05, "correction_included_in_hse06_ev": 0.14, "bonds_of_the_added_C": "O at 1.43, Al at 1.90, Al at 1.92 Å", "new_bonds_between_anions": ["O104–C110 at 1.43 Å"], "atoms_with_most_spin": [{"atom": "C110", "spin": 0.71}, {"atom": "O104", "spin": 0.12, "from_the_added_atom_angstrom": 1.4, "bonds": "C at 1.43, Al at 1.73, Al at 2.11 Å"}], "unpaired_electrons_tried_in_either_method": [1, 3], "starts": {"HSE06": 1, "r²SCAN": 14}, "largest_force_ev_per_angstrom": 0.046, "relaxed_positions_of_atoms_that_moved_over_0.15_angstrom": {"Al2": [6.3, 7.93, 10.44], "Al5": [3.74, 9.03, 0.67], "Al6": [1.43, 2.9, 6.22], "Al7": [9.08, 9.34, 0.96], "Al8": [4.77, 9.04, 7.91], "Al10": [6.41, 5.13, 9.14], "Al11": [4.37, 3.61, 6.64], "Al14": [9.55, 7.27, 7.18], "Al15": [5.25, 8.4, 4.41], "Al17": [10.53, 10.28, 8.84], "Al19": [2.79, 7.08, 2.81], "Al20": [4.48, 10.92, 5.91], "Al24": [3.54, 6.3, 10.37], "Al25": [3.0, 4.91, 4.61], "Al29": [9.09, 5.06, 8.95], "Al30": [6.28, 7.02, 6.59], "Al34": [6.22, 10.21, 2.12], "Al36": [2.02, 9.01, 8.5], "Al37": [7.57, 4.24, 6.58], "Al38": [0.62, 6.96, 9.92], "Al39": [7.48, 1.42, 5.41], "Al42": [7.6, 7.6, 2.72], "O46": [6.52, 8.86, 3.3], "O48": [0.51, 1.67, 5.41], "O50": [1.27, 7.1, 3.65], "O51": [3.21, 5.36, 2.93], "O52": [8.41, 2.65, 6.26], "O56": [7.89, 3.79, 8.45], "O57": [0.75, 8.72, 9.7], "O59": [5.87, 6.79, 4.89], "O60": [7.89, 8.03, 0.97], "O61": [2.27, 6.52, 9.13], "O62": [5.46, 9.09, 0.92], "O63": [3.79, 4.73, 7.98], "O65": [10.04, 6.6, 8.75], "O67": [5.06, 0.56, 3.29], "O68": [6.03, 3.95, 10.4], "O69": [1.78, 2.65, 9.19], "O70": [7.35, 2.07, 3.63], "O72": [3.01, 0.38, 4.78], "O73": [4.71, 7.34, 7.43], "O76": [0.33, 0.85, 0.18], "O77": [3.56, 8.96, 9.37], "O79": [6.44, 5.48, 7.39], "O83": [3.27, 4.53, 0.36], "O84": [3.0, 2.47, 6.88], "O85": [5.34, 9.32, 5.94], "O86": [3.72, 8.2, 3.69], "O87": [7.89, 7.91, 6.62], "O91": [0.38, 6.14, 0.98], "O92": [7.77, 5.76, 10.08], "O94": [4.04, 10.62, 7.61], "O95": [3.15, 7.41, 1.11], "O96": [8.97, 5.4, 6.95], "O98": [4.61, 4.43, 5.09], "O100": [7.78, 0.3, 7.13], "O102": [9.1, 7.69, 3.48], "O103": [5.99, 3.96, 2.6], "O104": [5.94, 2.93, 6.88], "O105": [4.19, 2.22, 9.32], "O107": [6.32, 8.93, 8.92], "C110": [5.71, 1.9, 5.91]}}, {"charge": "0", "unpaired_electrons": 0, "carriers": "on or beside the defect", "lowest_of_the_charges_tried_at_fermi_levels": "above 2.71 eV and below 3.30 eV", "formation_energy_in_r2scan_ev": 8.94, "bonds_of_the_added_C": "O at 1.56, Al at 1.94, Al at 1.94, Al at 1.97 Å", "new_bonds_between_anions": ["O67–C110 at 1.56 Å"], "other_minima": [{"uncorrected_energy_over_this_in_hse06_ev": 0.11, "unpaired_electrons": 0}, {"uncorrected_energy_over_this_in_hse06_ev": 1.27, "unpaired_electrons": 2}], "unpaired_electrons_tried_in_either_method": [0, 2], "starts": {"HSE06": 3, "r²SCAN": 22}, "largest_force_ev_per_angstrom": 0.031, "relaxed_positions_of_atoms_that_moved_over_0.15_angstrom": {"Al1": [5.59, 2.35, 2.77], "Al2": [6.54, 7.59, 10.63], "Al3": [8.24, 2.07, 7.87], "Al10": [5.86, 5.32, 8.98], "Al11": [4.64, 2.66, 5.81], "Al20": [4.45, 10.27, 5.88], "Al29": [8.9, 5.1, 8.89], "Al32": [5.94, 4.98, 4.06], "Al37": [7.46, 4.2, 6.59], "Al39": [7.16, 1.58, 5.45], "O47": [5.92, 1.43, 1.25], "O52": [8.46, 2.61, 6.14], "O55": [7.05, 1.39, 9.24], "O56": [7.91, 3.72, 8.38], "O59": [5.76, 6.61, 4.66], "O67": [5.12, 0.54, 3.37], "O70": [7.35, 2.24, 3.52], "O71": [0.48, 9.15, 4.87], "O72": [2.94, -0.06, 4.75], "O79": [6.34, 5.56, 7.25], "O81": [6.7, 6.46, 1.83], "O85": [5.36, 8.81, 5.62], "O90": [10.09, 4.04, 9.94], "O92": [7.46, 5.88, 9.89], "O96": [8.91, 5.39, 6.92], "O98": [4.6, 4.23, 5.01], "O100": [7.59, 0.3, 7.13], "O103": [5.92, 4.11, 2.51], "O104": [6.15, 2.78, 6.65], "C110": [5.35, 1.17, 4.78]}}, {"charge": "−1", "unpaired_electrons": 1, "carriers": "on or beside the defect", "lowest_of_the_charges_tried_at_fermi_levels": "above 3.30 eV and below 3.36 eV", "formation_energy_in_r2scan_ev": 11.19, "correction_included_in_hse06_ev": 0.18, "bonds_of_the_added_C": "Al at 1.85, Al at 1.85, Al at 1.86 Å", "atoms_with_most_spin": [{"atom": "C110", "spin": 0.75}], "unpaired_electrons_tried_in_either_method": [1], "starts": {"HSE06": 1, "r²SCAN": 15}, "largest_force_ev_per_angstrom": 0.019, "relaxed_positions_of_atoms_that_moved_over_0.15_angstrom": {"Al29": [8.93, 5.15, 9.02], "Al32": [5.9, 4.98, 4.11], "Al42": [7.83, 7.58, 2.48], "O56": [8.08, 3.75, 8.47], "O59": [5.76, 6.65, 4.65], "O60": [8.22, 8.13, 0.84], "O70": [7.3, 2.14, 3.56], "O72": [3.01, 0.02, 4.73], "O81": [6.65, 6.45, 1.81], "O84": [3.08, 2.44, 6.99], "O92": [7.56, 5.86, 10.0], "O96": [8.94, 5.41, 6.92], "O98": [4.6, 4.27, 5.15], "O100": [7.74, 0.26, 7.05], "O103": [5.94, 4.07, 2.56], "C110": [5.45, 1.46, 5.52]}}, {"charge": "−2", "unpaired_electrons": 0, "lowest_of_the_charges_tried_at_fermi_levels": "above 3.36 eV", "formation_energy_in_r2scan_ev": 13.75, "correction_included_in_hse06_ev": 0.74, "bonds_of_the_added_C": "Al at 1.88, Al at 1.88, Al at 1.89, Al at 2.08 Å", "unpaired_electrons_tried_in_either_method": [0], "starts": {"HSE06": 1, "r²SCAN": 10}, "largest_force_ev_per_angstrom": 0.024, "relaxed_positions_of_atoms_that_moved_over_0.15_angstrom": {"Al1": [5.57, 2.33, 3.08], "Al2": [6.55, 7.48, 10.56], "Al3": [8.17, 2.1, 7.98], "Al10": [5.9, 5.07, 8.83], "Al15": [5.38, 8.5, 3.93], "Al20": [4.6, 10.57, 5.8], "Al27": [5.74, 2.2, 10.25], "Al29": [8.95, 5.16, 9.0], "Al32": [5.93, 5.12, 4.14], "Al39": [7.2, 1.53, 5.32], "O46": [6.92, 8.81, 3.15], "O47": [5.95, 1.45, 1.43], "O49": [2.56, 6.15, 5.81], "O55": [6.97, 1.37, 9.28], "O56": [8.05, 3.77, 8.5], "O59": [5.79, 6.81, 4.64], "O60": [8.23, 8.08, 0.84], "O67": [4.94, -0.17, 3.05], "O70": [7.47, 2.24, 3.55], "O72": [3.0, -0.03, 4.79], "O81": [6.68, 6.41, 1.81], "O84": [3.15, 2.47, 7.02], "O86": [4.02, 8.01, 2.93], "O92": [7.51, 5.83, 9.96], "O96": [8.97, 5.42, 6.96], "O98": [4.62, 4.45, 5.21], "O100": [7.64, 0.32, 7.16], "O102": [9.3, 7.34, 3.36], "O103": [5.93, 4.11, 2.66], "O109": [9.83, 2.18, 3.07], "C110": [5.36, 1.69, 5.05]}}]}